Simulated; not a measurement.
{"formula": "TaTe2Br6", "space_group": "P-1", "property": "relaxed structure and formation energy", "method": {"name": "r²SCAN+rVV10", "program": "dft", "known_error": "On crystals of molecules or chains in our tests, it missed measured formation enthalpies by 0.07 eV per atom and volumes by 3% on average. Its competing phases and elements may have used any of our builds. Put on one zero, their energies agreed within 0.13 meV per atom in nine of ten, but about one magnetic run in fifty ended in another state."}, "notes": ["A learned potential took the relaxation's first steps, and DFT finished it. No distortion of lower symmetry was looked for, except any that an order of spins or orbitals brings, so the crystal may be unstable against one.", "The values with spin–orbit coupling rest on a further run, with no atom moved. All the others leave it out.", "The hull is built from a list of measured and predicted phases of these elements, in the same method. Most of those were relaxed by a learned potential and then loosely by DFT, which in a few left the potential's cell as it was.", "In our tests the cohesive energies of 22 transition metals missed by 0.4 eV per atom on average, and a compound carries its elements' errors in proportion.", "The cohesive energy is relative to free atoms, and not to free molecules.", "A label such as Te1 counts that element's sites, in the structure's order.", "The formation energy is relative to bcc Ta, trigonal Te and solid Br₂.", "Our list of phases has no other structure of this formula, so none was compared."], "caution": "Some of these results are doubtful; see the notes after them.", "structure": {"cell": {"a": 6.737, "b": 7.038, "c": 12.539, "alpha": 85.46, "beta": 82.26, "gamma": 85.58}, "sites": [["Ta", "2i", 0.2065, 0.1753, 0.1816], ["Te", "2i", 0.2543, 0.6547, 0.53], ["Te", "2i", 0.4308, 0.3457, 0.6297], ["Br", "2i", 0.0369, 0.4925, 0.2558], ["Br", "2i", 0.0925, 0.2531, 0.0061], ["Br", "2i", 0.1155, 0.9776, 0.7466], ["Br", "2i", 0.3032, 0.0936, 0.3781], ["Br", "2i", 0.3789, 0.8698, 0.1302], ["Br", "2i", 0.4856, 0.6483, 0.8634]], "relaxed_in": "r²SCAN+rVV10", "before_relaxation": {"source": "a measured one from the Crystallography Open Database", "space_group": "P-1", "cell": {"a": 6.809, "b": 7.104, "c": 12.399, "alpha": 84.71, "beta": 81.95, "gamma": 85.31}, "sites": [["Ta", "2i", 0.2069, 0.1742, 0.1847], ["Te", "2i", 0.2597, 0.6578, 0.5222], ["Te", "2i", 0.42, 0.3562, 0.6323], ["Br", "2i", 0.039, 0.489, 0.2566], ["Br", "2i", 0.0926, 0.2512, 0.0088], ["Br", "2i", 0.1092, 0.978, 0.7393], ["Br", "2i", 0.3033, 0.0987, 0.3824], ["Br", "2i", 0.3769, 0.8715, 0.135], ["Br", "2i", 0.4897, 0.6532, 0.8636]]}}, "values": {"formation_energy_eV_per_atom": -0.75, "energy_above_hull_meV_per_atom": 11, "cohesive_energy_eV_per_atom": 3.22, "band_gap_eV": 0.97, "gap_is_direct": false, "least_direct_gap_eV": 1.01, "density_g_per_cm3": 5.19, "volume_Å3_per_atom": 32.55, "magnetic_order": "none", "formation_energy_with_spin_orbit_eV_per_atom": -0.75, "band_gap_with_spin_orbit_eV": 1.01, "least_direct_gap_with_spin_orbit_eV": 1.05, "dimensions_of_bonding": 0, "is_polar": false, "nearest_neighbours_Å": {"Ta–Br": 2.43, "Te–Te": 2.7}, "neighbours": {"Ta": "6 Br at 2.43 to 2.64 Å [TaBr₆ octahedron, angles 85 to 94°]", "Te1 and Te2": "2 Te at 2.70 to 2.71 Å (90° apart)", "Br1, Br2, Br3, Br4, Br5 and Br6": "1 Ta at 2.43 to 2.64 Å"}, "lowest_mixture_of_other_formulas": [{"formula": "TaBr5", "space_group": "Pnma", "share_of_atoms": 0.667, "formation_energy_eV_per_atom": -1.05, "structure_is_from": "the Materials Project"}, {"formula": "Te2Br", "space_group": "Pnma", "share_of_atoms": 0.333, "formation_energy_eV_per_atom": -0.183, "structure_is_from": "the Materials Project"}], "energy_above_that_mixture_meV_per_atom": 11}, "measured": ["Measured at an unlisted temperature: a = 6.809 Å, b = 7.104 Å, c = 12.399 Å, α = 84.71°, β = 81.95° and γ = 85.31° (Zeitschrift für Naturforschung B 51, 119, 1996; COD 7222529). The relaxed volume is 0.7% smaller. In the measured cell, the relaxed fractional coordinates put every atom within 0.11 Å of its measured place.", "Measured: volume 32.77 Å³/atom (diffraction)."], "notes_on_the_results": {"notes": ["The strongest bonds, judged by their lengths, form separate TaBr₆ and Te₄ groups, and the shortest contact between those is Te–Br at 3.25 Å.", "No moments survive from a start with parallel spins.", "The band gap is indirect, from the zone-boundary point k = (0.5, 0.5, 0.5) to the zone-boundary point k = (0.5, 0, 0.5). The least direct gap lies at the zone-boundary point k = (0.5, 0.5, 0.5). Here k is in the reciprocal axes of the conventional cell.", "In our tests on crystals of molecules, so narrow a gap in r²SCAN+rVV10 was typically 25 to 40% narrower than HSE06's."]}, "run_times": {"relaxation_and_ground_state": ["r²SCAN+rVV10 single point, 2 runs (18 atoms): 10 s (24 k-points) and 13 s (16 k-points, spin-polarised) on 16 vCPUs (Intel Xeon).", "r²SCAN+rVV10 relaxation, 2 runs (18 atoms): 29 s (72 k-points, 2 steps) and 30 s (16 k-points, 11 steps) on 16 vCPUs (Intel Xeon).", "r²SCAN+rVV10 single point with band energies, 3 runs (18 atoms, 40 k-points): from 18 s (bands at 30 k-points) to 34 s (bands at 145 k-points) on 16 vCPUs (Intel Xeon), summing to 72 s.", "r²SCAN+rVV10+SOC single point with band energies (18 atoms, 24 k-points, bands at 12 k-points): 42 s on 16 vCPUs (Intel Xeon).", "Together these used 52 vCPU-minutes."]}}